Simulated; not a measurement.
{"formula": "Mo3Al2C", "space_group": "P4_132", "property": "relaxed structure and formation energy", "method": {"name": "r²SCAN", "program": "dft", "known_error": "On alloys and other crystals with few anions or none in our tests, it missed measured formation enthalpies by 0.05 eV per atom and volumes by 1.5% on average."}, "notes": ["A learned potential took the relaxation's first steps, and DFT finished it. No distortion of lower symmetry was looked for, except any that an order of spins or orbitals brings, so the crystal may be unstable against one.", "The hull is built from a list of measured and predicted phases of these elements, in the same method. Most of those were relaxed by a learned potential and then loosely by DFT, which in a few left the potential's cell as it was.", "In our tests the cohesive energies of 22 transition metals missed by 0.4 eV per atom on average, and a compound carries its elements' errors in proportion.", "The states at the Fermi level are averaged over about 0.1 eV.", "The formation energy is relative to bcc Mo, fcc Al and graphite.", "Our list of phases has no other structure of this formula, so none was compared."], "structure": {"cell": {"a": 6.853}, "sites": [["Mo", "12d", 0.125, 0.2015, 0.4515], ["Al", "8c", 0.0668, 0.0668, 0.0668], ["C", "4a", 0.375, 0.375, 0.375]], "relaxed_in": "r²SCAN", "before_relaxation": {"source": "a calculated one from the Materials Project", "space_group": "P4_132", "cell": {"a": 6.854}, "sites": [["Mo", "12d", 0.125, 0.2016, 0.4516], ["Al", "8c", 0.0668, 0.0668, 0.0668], ["C", "4a", 0.375, 0.375, 0.375]]}}, "values": {"formation_energy_eV_per_atom": -0.203, "energy_above_hull_meV_per_atom": 61, "cohesive_energy_eV_per_atom": 5.48, "band_gap_eV": 0.0, "states_at_fermi_level_per_eV_per_atom": 0.61, "unenhanced_sommerfeld_coefficient_mJ_per_K2_per_mol_of_atoms": 1.44, "density_g_per_cm3": 7.3, "volume_Å3_per_atom": 13.41, "magnetic_order": "none", "dimensions_of_bonding": 3, "is_polar": false, "nearest_neighbours_Å": {"Mo–C": 2.15, "Al–Al": 2.55}, "neighbours": {"Mo": "2 C at 2.15 Å (155° apart), 6 Al (2 at 2.82, 2 at 2.83 and 2 at 2.91 Å) and 6 Mo (4 at 2.87 and 2 at 2.91 Å)", "Al": "3 Al at 2.55 Å and 9 Mo (3 at 2.82, 3 at 2.83 and 3 at 2.91 Å)", "C": "6 Mo at 2.15 Å"}, "lowest_mixture_of_other_formulas": [{"formula": "Mo3Al8", "space_group": "C2/m", "share_of_atoms": 0.349, "formation_energy_eV_per_atom": -0.372, "structure_is_from": "the Materials Project"}, {"formula": "MoC", "space_group": "P-6m2", "share_of_atoms": 0.333, "formation_energy_eV_per_atom": -0.159, "structure_is_from": "the Materials Project"}, {"formula": "Mo3Al", "space_group": "Pm-3n", "share_of_atoms": 0.318, "formation_energy_eV_per_atom": -0.257, "structure_is_from": "the Materials Project"}], "energy_above_that_mixture_meV_per_atom": 61}, "measured": ["The measured bulk modulus is 222 ± 15 GPa, at 293 K, by x-ray diffraction under pressure, on a polycrystal (Giles, thesis, 2016).", "The measured Debye temperature is 338 K, from the low-temperature heat capacity, on a polycrystal (Karki et al., arXiv:1007.0160, 2010).", "The measured electron–phonon coupling is about 0.8, from the critical temperature, with μ* taken as 0.13, by McMillan's formula, on a polycrystal (Bauer et al., arXiv:1007.0420, 2010).", "The measured superconducting critical temperature is 9.2 K, at the onset, by electrical resistivity, on a polycrystal (Karki et al., arXiv:1007.0160, 2010).", "The measured Sommerfeld coefficient is 18.65 mJ/K² per mole of formula units, above 5.5 K, by relaxation calorimetry, on a polycrystal (Karki et al., arXiv:1007.0160, 2010).", "Measured: Sommerfeld coefficient 3 mJ/(K²·mol of atoms) (β-Mn type, polycrystal, specific heat).", "Measured: Sommerfeld coefficient 3.11 mJ/(K² mol of atoms) (above 5.5 K, by relaxation calorimetry, on a polycrystal).", "Measured: band gap 0 eV (β-Mn type, a metal, no gap)."], "notes_on_the_results": {"notes": ["The relaxed crystal is itself among the listed phases, one from the Materials Project, and the Materials Project or the COD lists a sample in its space group.", "No lower state came from starting with parallel or opposed spins."]}, "run_times": {"relaxation_and_ground_state": ["The learned potential PET-MAD, first guess at the structure, which DFT may not use (24 atoms): 10 s on 4 vCPUs (Intel Xeon).", "r²SCAN single point, 10 runs: from 7 s (24 atoms, 108 k-points, light settings) to 8.5 min (24 atoms, 5×5×5 k-mesh, spin-polarised, light settings) on 4 vCPUs, summing to 23 min.", "r²SCAN single point, 4 runs (24 atoms, 5×5×5 k-mesh, spin-polarised, light settings): 27 s to 2.3 min each on 16 vCPUs (AMD EPYC), summing to 4.0 min.", "r²SCAN relaxation (24 atoms, 128 k-points, 4 steps): 17 s on 16 vCPUs (AMD EPYC).", "r²SCAN single point with band energies (24 atoms, 128 k-points, bands at 48 k-points): 3 s on one H100 GPU.", "Together these used 2.7 vCPU-hours and 3 s of an H100."]}}